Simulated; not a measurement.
{"formula": "Ti6SiSb2", "space_group": "P-62m", "property": "orbital make-up of the electronic states", "method": {"name": "r²SCAN, with Löwdin's projections of the states", "program": "our DFT code", "known_error": "In our tests on 61 crystals, our DFT code and VASP agreed within 0.05 eV on a centre and 1 point on a share nine times in ten, but another choice of orbitals often changes a share by 10 to 60% of itself, and typically moves a centre by 0.1 eV, or by 0.3 for an early metal's d and 0.7 for a metal's p."}, "notes": ["Our DFT code projects the states on free atoms' orbitals, made orthogonal by Löwdin's method, and our own script averages over energy, so counts and shares are approximate.", "A shell's centre is the mean energy of the middle 80% of its filled states, over all its element's atoms, and its marks are the means around their 10% and 90% points. Its count includes its share of the bonds, so a formally empty shell has one too.", "Energies are from the Fermi level, and states are counted down to −17 eV. A shell may have gaps between its marks, so its centre is a mean and needn't be a level. Weight in a distant band can pull a mark far out, and the centre too.", "Densities of states are of both spins, and are converged to about 5%, except beside narrow peaks and in dips. Those at the Fermi level are averaged over about 0.1 eV, so beside a steep edge they take in its tail.", "The rest of the states lies in shells that aren't named, such as most elements' outer s, or in no orbital, as between the atoms. Most metals' empty p shells aren't projected on, so their neighbours' counts and shares take in part of that weight.", "These states are calculated without spin–orbit coupling, which would split Sb 5p."], "values": {"filled_shells": {"Ti 3d": {"electrons_per_atom": 3.0, "centre_eV": -1.74, "lower_mark_eV": -4.6, "upper_mark_eV": -0.6}, "Si 3p": {"electrons_per_atom": 3.2, "centre_eV": -3.34, "lower_mark_eV": -4.9, "upper_mark_eV": -2.4}, "Sb 5s": {"electrons_per_atom": 1.5, "centre_eV": -10.67, "lower_mark_eV": -11.5, "upper_mark_eV": -8.4}, "Sb 5p": {"electrons_per_atom": 3.8, "centre_eV": -4.0, "lower_mark_eV": -5.6, "upper_mark_eV": -2.3}}, "states_at_the_fermi_level_per_eV_per_atom": 0.41, "mean_states_per_eV_per_atom_in_ranges_from_the_fermi_level": {"−1.5 to 0 eV": 0.96, "−0.3 to 0 eV": 0.32, "0 to 0.3 eV": 1.49, "0 to 1.5 eV": 1.14}, "shares_at_the_fermi_level_percent": {"Ti 3d": 91, "Sb 5p": 2, "Si 3p": 1, "the rest": 6}, "states_at_the_fermi_level_per_eV_per_atom_of_its_element": {"Ti 3d": 0.56, "Si 3p": 0.046, "Sb 5s": 0.003, "Sb 5p": 0.039}}, "structure": {"cell": {"a": 7.049, "c": 3.72}, "sites": [["Ti", "3f", 0.387, 0, 0], ["Ti", "3g", 0.7639, 0, 0.5], ["Si", "1a", 0, 0, 0], ["Sb", "2d", "1/3", "2/3", 0.5]], "relaxed_in": "r²SCAN", "starting_structure": "a calculated one from the Open Quantum Materials Database"}, "ground_state": {"method": "r²SCAN", "program": "our DFT code", "energy_above_hull_meV_per_atom": 0, "magnetic_order": "none"}, "notes_on_the_results": {"notes": ["Within 1.5 eV of the Fermi level the density of states, per eV and atom and averaged over about 0.1 eV, is highest (2.20) at +0.25 eV. It stays above half of that from +0.12 to +0.42 eV. Within 1.5 eV of the Fermi level it is lowest (0.25) at −0.30 eV."]}, "run_times": {"this_property": ["Our DFT code, r²SCAN single point with density of states (9 atoms, 360 k-points, 2,178-point k-mesh for the density of states): 29 s on 16 vCPUs (AMD EPYC)."]}}